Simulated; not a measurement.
{"title": "A matched pair for the selective deposition of Ru: RuO₄, with PhNMe₂ as the inhibitor, on Ru(0001) and on SiOCH", "precursor": "RuO₄ [ruthenium tetroxide]", "inhibitor": "PhNMe₂ [N,N-dimethylaniline]", "co-reactant": "H₂ [hydrogen]", "series": ["Selective deposition: RuO₄ [ruthenium tetroxide], after each inhibitor, on two surfaces. The first is bare Ru(0001), and the second is methylated amorphous SiO₂ (a model of SiOCH), with 2.8 Si–CH₃ and 1.4 OH per nm²"], "method": "Plane-wave PAW DFT, on periodic slabs. Learned potentials quenched any glass and proposed the poses and paths, and r²SCAN+rVV10 refined the lowest, so it gives the structures, bond lengths and charges. The other functionals' energies are single points on those structures, with hybrids only where the slab has a gap. A lower pose or path may exist, and only a few sorts of first reaction were searched. On a layer those were up to three sorts at what is left of the surface, and one attack on the inhibitor.", "known_errors": "Such calculations failed our test of whether they predict a measured selectivity. A kinetic rule, which we fixed beforehand, turned their energies into a call of growth on one surface, on the other, or with no selectivity. It was right for 22 of 50 published cases (44%), where always saying “no selectivity” is right for 25. Of the 25 selective cases it got 6 and had 3 backwards, and it called 9 of the other 25 selective. Where all the functionals agreed it was right for 19 of 38. On 24 further cases it got 11, as does that same guess. This tests the slabs, the energies and that rule together, and says nothing of any one energy's accuracy. The simpler comparisons of rates that are given here weren't tested themselves, and neither they nor the methods' agreement should be read as a forecast of whether or where a film grows. Each surface is one small, ideal patch, which is taken to stay as it is. A rate is that of the most reactive site that was found, however scarce, so a face with few such sites can seem as reactive as one with many. Steps, grain boundaries, dirt, later reactions, the precursor's decomposition in the gas and the growth of nuclei are left out, so a ratio of first steps' rates isn't a film's selectivity. This method's transition states missed our check against measurements: r²SCAN+rVV10 put 18 of 19, mostly of small molecules on silicon and metals, lower against the gas than experiments do, and was off by 0.38 eV on average (76% of their mean size, or 3.7 decades in a rate at 250 °C), and rev-vdW-DF2 by 0.30 eV (59%). A second check judged r²SCAN+rVV10's mean errors by pass marks that we fixed beforehand. Its measurements are mostly of small molecules, and its desorptions mostly of weakly bound ones, near 200 K. The 55 free-energy barriers to desorption from metals were 22% off, mostly too high, which passes, but is no better than guessing one value for all (rev-vdW-DF2 was 30% off, mostly too low, and misses). Without Au and Ag r²SCAN+rVV10's error is 32%, which would miss. The 31 on bare oxides and graphite were 18% off, which passes (rev-vdW-DF2 was 29% off, and misses). The 20 prefactors of desorption were 1.5 decades off, mostly too high, which only just passes, but is no better than guessing one value for all. The 16 free-energy barriers to a first reaction on metals were 26% off, mostly too low, which misses (rev-vdW-DF2 was 26% off, mostly too low, and misses). The 14 free-energy barriers to a layer's decomposition on metals were 51% off, mostly too high, which misses, and is no better than guessing one value for all (rev-vdW-DF2 was 50% off, and misses). The worst was four times too high, in a perfect layer that left its fragments no free site, and 3 more layers gave no value. The 10 chances that a precursor reacts at a collision were 4.2 decades off, too high in 8, which misses, and is no better than guessing one value for all (rev-vdW-DF2 was 4.0 decades off, too high in 8, and misses). About half of those references are our estimates from the dose that saturates a face, whereas the calculation is for its best site. The 12 chances that H₂ or CH₄ reacts at a collision with a metal were 1.6 decades off, too high in 12, which passes (rev-vdW-DF2 was 1.0 decades off, too high in 10, and passes). The 43 full layers' densities were 27% off, which misses. On metals the outcome was right for 42 of 43 molecules that react on heating, and 18 of 27 that leave whole, which misses. Another 5 of its slowest cases hadn't ended. No rate was checked for a precursor of Mo, Ru or Hf, on a native oxide, or for any precursor on a layer. The SiOCH slab may not be in its lowest form. ", "definitions": "Energies are electronic ones, in eV, with no zero-point term. A binding energy, a top and a reaction energy count from the surface and the molecule apart, and are negative where they lie lower. A reaction's top is its highest saddle, or what stands in for one, and its products may lie higher still. Its barrier is that top above the whole molecule's bound state, as it's given. No barrier was searched between that state and the gas or a path's start, so the desorption barrier is taken as the binding's size. A reaction's values are those of the site where its path was followed, and its product may lie lower at another. A table of the fastest reaction's rates takes each method's own fastest at each temperature. But on a layer each reaction's way in from the gas was followed too, and gives the top where it's the harder step. A layer's loss counts from the intact layer, with any co-reactant apart. It's that of one of the better-held molecules, so a weaker one may go sooner, and the last ones later. A method that has no value for it is given r²SCAN+rVV10's in the fates. Those and the uptakes are a freshly dosed layer's, before any co-reactant. A star marks what is bound to the surface, and ·H a molecule or ligand that has taken up a hydrogen.", "rates": {"about": "Rates are by transition-state theory, from each named method's energies on r²SCAN+rVV10's structures, with a value for each temperature. The spread is the range of the methods' logarithms. rev-vdW-DF2 and optB88-vdW are close kin, so their agreement shows little. Gases are ideal, with their translation, rigid rotation, symmetry number and spin. Calculated vibrations are r²SCAN+rVV10's harmonic ones, of the whole molecule and of the surface's light atoms that it engages. A small imaginary one counts as real, and any under 50 cm⁻¹ is raised to that. Vibrations from the clean face are r²SCAN+rVV10's harmonic ones for the same sort of state without the inhibitor, so they leave out any entropy that crowding takes. Estimated vibrations come from a rule of ours, which turns a gas's rigid motions into soft vibrations and is fitted to calculated ones, so their prefactors are only typical ones. On 919 calculated states, most of them outside that fit, it misses the free energy's thermal part by 12% on average (about 13-fold in a rate at 280 °C), and by far more with bulky ligands, so it's shifted to match a like calculated state where there is one. Every site is taken to cover 0.2 nm², to match the calculated one, to ignore its neighbours and to trap each molecule that strikes it while it's empty. Desorption follows from that by detailed balance. “At once” marks a constant over kT/h, about 10¹³ s⁻¹, where this theory fails and no spread is given. A reaction's rate is how fast an unreacted site is converted for good, if that were its only reaction. A product can fall back until its by-product leaves, or until a further step uses it up, which is assumed to take a second. Only the time that a site spends unreacted is counted, so a rate can exceed that step's. A reaction with no barrier, whose product lies below the bound molecule, is taken straight from the gas, with no wait as that molecule, so its rate is an upper limit. A layer's group that leaves as a molecule counts as lost only once it's in the gas. An H atom that splits off an arriving molecule on a metal is assumed not to return. The rate includes the wait for a molecule, so it can't exceed the collisions, and methods that all reach that limit may still differ on the barrier. Tunnelling, other conformers and a weakly bound molecule's free gliding are left out, so the spread isn't the whole error. These are single steps on an ideal face, and not rates of growth.", "celsius": [150, 250, 350], "pressures_Pa": {"precursor": 10, "inhibitor": 100, "co-reactant": 100}}, "surfaces": {"Ru(0001)": {"is": "bare Ru(0001)", "work_function_eV": {"r²SCAN+rVV10": 5.15}}, "SiOCH": {"is": "methylated amorphous SiO₂ (a model of SiOCH), with 2.8 Si–CH₃ and 1.4 OH per nm²", "note": "This is one patch of 1.5 nm² of one glass, whose sites differ from each other and from other patches'. It has strained small rings, and hollows about 5 Å deep. Its methyls are all on top, where a real low-k film also has them inside, and often pores.", "slab's_band_edges_from_the_vacuum_eV": {"r²SCAN+rVV10": {"highest_filled": -7.73, "lowest_empty": -1.43}, "HSE06-D3(BJ)": {"highest_filled": -8.57, "lowest_empty": -1.24}}}}, "precursor_on_the_clean_surfaces": {"Ru(0001)": {"cell": "1.01 nm², 64 atoms before the gas, 3×3 k-points and 540 eV", "doubts": ["Some of these results are doubtful; see the notes after them."], "whole_molecule": {"held_by": "9 bonds between its O and the face's Ru and 1 bond between its Ru and the face's Ru", "shortest_distances_Å": {"its O to the face's Ru": 2.13, "its Ru to the face's Ru": 2.78}, "its_most_stretched_bond": "Ru–O, by 17%", "bader_charge_of_the_bound_molecule_e": -1.9, "binding_energy_eV": {"r²SCAN+rVV10": -4.76, "rev-vdW-DF2": -4.09, "optB88-vdW": -4.15, "spread": "0.67 eV (14%)"}, "vibrations": "calculated", "desorption": {"log10_prefactor_per_second_at_250_C": 16.8, "log10_rate_constant_per_second": {"r²SCAN+rVV10": [-39.2, -28.5, -21.2], "rev-vdW-DF2": [-31.1, -21.9, -15.7], "optB88-vdW": [-31.9, -22.5, -16.2], "spread": [8.1, 6.6, 5.5]}}}, "fastest_reaction_by_r²SCAN+rVV10_at_250_C": {"equation": "RuO₄ → RuO₃* + O*", "doubts": ["Some of these results are doubtful; see the notes after them."], "sort": "scission of its Ru–O bond", "lengths_at_its_top_Å": {"Ru–O, parting": 2.31}, "bader_charge_of_the_gas's_atoms_at_its_end_e": -2.4, "barrier_eV": "Its top lies below the bound state that is given.", "top_eV": {"r²SCAN+rVV10": -5.26, "rev-vdW-DF2": -4.54, "optB88-vdW": -4.56, "spread": "0.72 eV (14%)"}, "reaction_energy_eV": {"r²SCAN+rVV10": -5.64, "rev-vdW-DF2": -4.83, "optB88-vdW": -4.86, "spread": "0.81 eV (14%)"}, "vibrations": "calculated", "notes_on_the_results": {"doubts": ["One of its bonds parts where no saddle was located, so its saddle is that of another stage.", "Its reaction energy is that of a lower form of the product, to which no way was calculated."]}}, "log10_rate_of_the_fastest_reaction_per_site_per_second": {"r²SCAN+rVV10": [4.3, 4.3, 4.2], "rev-vdW-DF2": [4.3, 4.3, 4.2], "optB88-vdW": [4.3, 4.3, 4.2], "spread": [0.0, 0.0, 0.0]}, "notes_on_the_results": {"doubts": ["The search for poses also met a reacted state (RuO₄ → RuO₂* + O* + O*) at about -6.7 eV in r²SCAN+rVV10, below the bound molecule and every product on the surface that is given. No path to it is given, so the molecule may be held more firmly than these values and rates suggest.", "One of its paths starts from a minimum at about -5.3 eV in r²SCAN+rVV10, which lies below the bound molecule but wasn't counted as whole. A molecule that settles there is held more firmly, and may face higher barriers, than is given."]}}, "SiOCH": {"cell": "1.45 nm², 109 atoms before the gas, 1×1 k-points and 540 eV", "doubts": ["Some of these results are doubtful; see the notes after them."], "whole_molecule": {"held_by": "1 hydrogen bond between its O and the face's H", "shortest_distances_Å": {"its O to the face's H": 2.04}, "bader_charge_of_the_bound_molecule_e": -0.03, "binding_energy_eV": {"r²SCAN+rVV10": -0.6, "rev-vdW-DF2": -0.48, "optB88-vdW": -0.69, "HSE06-D3(BJ)": -0.7, "ωB97M-V": -0.58, "spread": "0.22 eV (37%)"}, "vibrations": "calculated", "desorption": {"log10_prefactor_per_second_at_250_C": 15.4, "log10_rate_constant_per_second": {"r²SCAN+rVV10": [9.5, 10.7, 11.4], "rev-vdW-DF2": [11.0, 11.9, 12.5], "optB88-vdW": [8.5, 9.8, 10.7], "HSE06-D3(BJ)": [8.4, 9.8, 10.6], "ωB97M-V": [9.8, 10.9, 11.6], "spread": [2.6, 2.1, 1.9]}}}, "fastest_reaction_by_r²SCAN+rVV10_at_250_C": {"equation": "C–H* + RuO₄ → C–(RuO₄·H)*", "doubts": ["Some of these results are doubtful; see the notes after them."], "sort": "addition of the face's C–H to two of its oxo ligands", "lengths_at_its_top_Å": {"C–H, parting": 1.49, "H–O, forming": 1.12, "O–C, forming": 2.27}, "bader_charge_of_the_gas's_atoms_at_its_end_e": -1.21, "barrier_eV": {"r²SCAN+rVV10": 1.39, "rev-vdW-DF2": 1.3, "optB88-vdW": 1.37, "HSE06-D3(BJ)": 1.3, "ωB97M-V": 1.37, "spread": "0.09 eV (6%)"}, "top_eV": {"r²SCAN+rVV10": 0.78, "rev-vdW-DF2": 0.83, "optB88-vdW": 0.68, "HSE06-D3(BJ)": 0.6, "ωB97M-V": 0.79, "spread": "0.23 eV (29%)"}, "reaction_energy_eV": {"r²SCAN+rVV10": -1.36, "rev-vdW-DF2": -1.07, "optB88-vdW": -1.23, "HSE06-D3(BJ)": -2.16, "ωB97M-V": -2.54, "spread": "1.47 eV (108%)"}, "vibrations": "calculated", "log10_prefactor_per_second_at_250_C": 11.5, "notes_on_the_results": {"doubts": ["Its reaction energy is that of a lower form of the product, to which no way was calculated."]}}, "log10_rate_of_the_fastest_reaction_per_site_per_second": {"r²SCAN+rVV10": [-8.9, -7.2, -6.0], "rev-vdW-DF2": [-9.5, -7.7, -6.4], "optB88-vdW": [-7.7, -6.3, -5.2], "HSE06-D3(BJ)": [-6.7, -5.4, -4.5], "ωB97M-V": [-9.0, -7.3, -6.1], "spread": [2.8, 2.3, 1.9]}, "other_reactions": [{"equation": "O–H* + RuO₄ → O–RuO₃(OH)*", "r²SCAN+rVV10": {"top_eV": 0.74, "reaction_energy_eV": 0.54}, "notes_on_the_results": {"doubts": ["At 250 °C its product mostly falls back."]}}], "notes_on_the_results": {"doubts": ["The search for poses also met a reacted state at about -1.7 eV in r²SCAN+rVV10, below the bound molecule and every product on the surface that is given. No path to it is given, so the molecule may be held more firmly than these values and rates suggest."]}}}, "inhibitor_on_the_clean_surfaces": {"Ru(0001)": {"cell": "1.01 nm², 64 atoms before the gas, 3×3 k-points and 510 eV", "whole_molecule": {"held_by": "3 bonds between its C and the face's Ru and 1 bond between its N and the face's Ru", "shortest_distances_Å": {"its C to the face's Ru": 2.15, "its N to the face's Ru": 2.27}, "its_most_stretched_bond": "C–C, by 4%", "bader_charge_of_the_bound_molecule_e": -0.35, "binding_energy_eV": {"r²SCAN+rVV10": -3.63, "rev-vdW-DF2": -3.11, "optB88-vdW": -2.86, "spread": "0.77 eV (21%)"}, "vibrations": "calculated", "desorption": {"log10_prefactor_per_second_at_250_C": 20.0, "log10_rate_constant_per_second": {"r²SCAN+rVV10": [-23.2, -14.9, -9.3], "rev-vdW-DF2": [-17.1, -9.9, -5.2], "optB88-vdW": [-14.1, -7.5, -3.1], "spread": [9.1, 7.4, 6.2]}}}, "fastest_reaction_by_r²SCAN+rVV10_at_250_C": {"equation": "PhNMe₂ → C₈H₁₀N* + H*, by C–H scission", "doubts": ["Some of these results are doubtful; see the notes after them."], "sort": "scission of one of its C–H bonds", "lengths_at_its_top_Å": {"C–H, parting": 1.44}, "bader_charge_of_the_gas's_atoms_at_its_end_e": -0.87, "barrier_eV": {"r²SCAN+rVV10": 0.75, "rev-vdW-DF2": 0.73, "optB88-vdW": 0.82, "spread": "0.09 eV (12%)"}, "top_eV": {"r²SCAN+rVV10": -2.87, "rev-vdW-DF2": -2.39, "optB88-vdW": -2.04, "spread": "0.83 eV (29%)"}, "reaction_energy_eV": {"r²SCAN+rVV10": -3.85, "rev-vdW-DF2": -3.3, "optB88-vdW": -2.95, "spread": "0.90 eV (23%)"}, "vibrations": "calculated", "log10_prefactor_per_second_at_250_C": 12.9, "notes_on_the_results": {"doubts": ["By r²SCAN+rVV10 at 250 °C its H could return within a second, so its rate holds only if that H is carried off."]}}, "log10_rate_of_the_fastest_reaction_per_site_per_second": {"r²SCAN+rVV10": [5.1, 5.3, 5.3], "rev-vdW-DF2": [5.2, 5.3, 5.3], "optB88-vdW": [4.5, 5.3, 5.3], "spread": [0.7, 0.0, 0.0]}}, "SiOCH": {"cell": "1.45 nm², 109 atoms before the gas, 1×1 k-points and 540 eV", "whole_molecule": {"held_by": "1 hydrogen bond between its N and the face's H", "shortest_distances_Å": {"its N to the face's H": 1.85}, "bader_charge_of_the_bound_molecule_e": 0.07, "binding_energy_eV": {"r²SCAN+rVV10": -0.89, "rev-vdW-DF2": -0.84, "optB88-vdW": -1.11, "HSE06-D3(BJ)": -0.98, "ωB97M-V": -0.98, "spread": "0.27 eV (30%)"}, "vibrations": "calculated", "desorption": {"log10_prefactor_per_second_at_250_C": 18.3, "log10_rate_constant_per_second": {"r²SCAN+rVV10": [8.9, 10.7, 11.9], "rev-vdW-DF2": [9.5, 11.2, 12.3], "optB88-vdW": [6.3, 8.6, 10.1], "HSE06-D3(BJ)": [7.8, 9.8, 11.1], "ωB97M-V": [7.8, 9.8, 11.2], "spread": [3.2, 2.6, 2.2]}}}, "reactions": "None was found, of the sorts that are searched."}}, "inhibitor_layers": {"Ru(0001)": {"form": "a layer of C₈H₁₀N from PhNMe₂, held by C–Ru and N–Ru bonds (PhNMe₂ → C₈H₁₀N* + ½ H₂)", "molecules_in_the_cell": 3, "molecules_per_nm2": 1.9, "height_Å": 4.2, "bonds_to_the_face": {"N–Ru": {"for_each_molecule": 1.0, "mean_Å": 2.25}, "C–Ru": {"for_each_molecule": 7.0, "mean_Å": 2.24}}, "share_of_the_face_hidden_from_above": 0.9, "widest_opening_from_above_Å": 1.9, "widest_opening_with_one_missing_Å": 6.9, "energy_of_adding_the_first_eV": {"r²SCAN+rVV10": -3.36, "rev-vdW-DF2": -2.94, "optB88-vdW": -2.65, "spread": "0.71 eV (21%)"}, "loss_by_H₂": {"equation": "C₈H₁₀N* + H₂ → PhNMe₂ + H*", "doubts": ["Some of these results are doubtful; see the notes after them."], "top_eV": {"r²SCAN+rVV10": 0.34, "rev-vdW-DF2": 0.37, "optB88-vdW": 0.35, "spread": "0.03 eV (9%)"}, "note": "In r²SCAN+rVV10 its top is crossed far faster than this, and the rate is set by the escape of what leaves.", "reaction_energy_with_the_by_product_adsorbed_eV": {"r²SCAN+rVV10": -0.85, "rev-vdW-DF2": -0.67, "optB88-vdW": -0.64, "spread": "0.21 eV (25%)"}, "reaction_energy_with_the_by_product_in_the_gas_eV": {"r²SCAN+rVV10": 1.66, "rev-vdW-DF2": 1.42, "optB88-vdW": 1.28, "spread": "0.38 eV (23%)"}, "vibrations": "calculated", "log10_rate_per_molecule_per_second": {"r²SCAN+rVV10": [-13.0, -6.9, -3.9], "rev-vdW-DF2": [-8.2, -4.3, -1.9], "optB88-vdW": [-6.3, -3.0, -0.9], "spread": [6.7, 3.9, 3.0]}, "notes_on_the_results": {"doubts": ["Its saddle is very loose, or another motion's.", "The layer is crowded, in that its weakest molecule gains 1.3 eV less than a lone one in r²SCAN+rVV10. Any one molecule's loss can relieve that, so a fast loss may only thin the layer."]}}}, "SiOCH": {"no_layer": "No layer was built, since by r²SCAN+rVV10 the whole molecule leaves within a second even at 100 °C, and no reaction that was found would leave a lasting product within an hour at 1 kPa and up to 400 °C."}}, "precursor_on_a_full_layer": {"Ru(0001)": {"cell": "1.57 nm², with 157 atoms in the slab and its layer, 2×2 k-points and a cutoff of 540 eV", "not_searched": ["No further reaction was searched, since in the learned potential the precursor reacts freely with the face itself."], "whole_molecule": {"held_by": "bonding of its O to the face's Ru", "shortest_distances_Å": {"its O to the face's Ru": 1.97}, "height_of_its_Ru_above_the_undisturbed_layer's_highest_heavy_atom_Å": 0.4, "bader_charge_of_the_bound_molecule_e": -1.22, "binding_energy_eV": {"r²SCAN+rVV10": -2.67, "rev-vdW-DF2": -2.14, "optB88-vdW": -2.31, "spread": "0.53 eV (20%)"}, "vibrations": "estimated", "desorption": {"log10_prefactor_per_second_at_250_C": 17.7, "log10_rate_constant_per_second": {"r²SCAN+rVV10": [-13.9, -7.9, -3.8], "rev-vdW-DF2": [-7.5, -2.7, 0.6], "optB88-vdW": [-9.6, -4.4, -0.8], "spread": [6.4, 5.2, 4.4]}}}, "fastest_reaction_by_r²SCAN+rVV10_at_250_C": {"doubts": ["Some of these results are doubtful; see the notes after them."], "sort": "scission of its Ru–O bond", "lengths_at_its_top_Å": {"Ru–O, parting": 1.87}, "barrier_eV": {"r²SCAN+rVV10": 0.02, "rev-vdW-DF2": 0.09, "optB88-vdW": -0.07, "spread": "0.16 eV"}, "top_eV": {"r²SCAN+rVV10": -2.65, "rev-vdW-DF2": -2.04, "optB88-vdW": -2.38, "spread": "0.61 eV (23%)"}, "reaction_energy_eV": {"r²SCAN+rVV10": -4.08, "rev-vdW-DF2": -3.41, "optB88-vdW": -3.74, "spread": "0.67 eV (16%)"}, "vibrations": "from the clean face and estimated", "log10_prefactor_per_second_at_250_C": 13.2, "notes_on_the_results": {"doubts": ["A constrained structure stands in for its transition state, so its rate is rough.", "Its top is a structure with its reacting bonds held near the proposed lengths, since DFT's own scan from there met no smooth crest (a tenth of such scans rose by over 0.2 eV and then fell).", "The search moved inhibitors by up to 2.3 Å across the face, and the energies include that. No barrier to those moves was calculated, so the layer may block more than this shows.", "Other bonds changed too, or an inhibitor was pushed up, and the energies include that."]}}, "log10_rate_of_the_fastest_reaction_per_site_per_second": {"r²SCAN+rVV10": [4.3, 4.3, 4.2], "rev-vdW-DF2": [4.3, 4.3, 4.2], "optB88-vdW": [4.3, 4.3, 4.2], "spread": [0.0, 0.0, 0.0]}}}, "precursor_on_a_layer_with_one_molecule_missing": {"Ru(0001)": {"cell": "1.57 nm², with 138 atoms in the slab and its layer, 2×2 k-points and a cutoff of 540 eV", "not_searched": ["No further reaction was searched, since in the learned potential the precursor reacts freely with the face itself."], "whole_molecule": {"held_by": "bonding of its O to the face's Ru", "shortest_distances_Å": {"its O to the face's Ru": 1.95}, "height_of_its_Ru_above_the_undisturbed_layer's_highest_heavy_atom_Å": -0.5, "bader_charge_of_the_bound_molecule_e": -1.51, "binding_energy_eV": {"r²SCAN+rVV10": -4.78, "rev-vdW-DF2": -4.16, "optB88-vdW": -4.25, "spread": "0.62 eV (13%)"}, "vibrations": "estimated", "desorption": {"log10_prefactor_per_second_at_250_C": 17.7, "log10_rate_constant_per_second": {"r²SCAN+rVV10": [-39.1, -28.2, -20.8], "rev-vdW-DF2": [-31.6, -22.2, -15.8], "optB88-vdW": [-32.7, -23.0, -16.5], "spread": [7.5, 6.0, 5.0]}}}, "fastest_reaction_by_r²SCAN+rVV10_at_250_C": {"equation": "RuO₄ → its products* (Ru–O parted)", "doubts": ["Some of these results are doubtful; see the notes after them."], "sort": "the reaction of a pose as DFT relaxed it", "reaction_energy_eV": {"r²SCAN+rVV10": -6.22, "rev-vdW-DF2": -5.45, "optB88-vdW": -5.47, "spread": "0.77 eV (12%)"}, "vibrations": "estimated", "notes_on_the_results": {"doubts": ["No barrier was found on the path to its product, so its rate is an upper limit.", "That nothing hinders its way from the gas is the learned potential's finding alone."]}}, "log10_rate_of_the_fastest_reaction_per_site_per_second": {"r²SCAN+rVV10": [4.3, 4.3, 4.2], "rev-vdW-DF2": [4.3, 4.3, 4.2], "optB88-vdW": [4.3, 4.3, 4.2], "spread": [0.0, 0.0, 0.0]}, "other_reactions": [{"equation": "RuO₄ → RuO₃* + O*", "doubts": ["Some of these results are doubtful; see the notes after them."], "r²SCAN+rVV10": {"top_eV": -5.65, "reaction_energy_eV": -5.82}, "notes_on_the_results": {"doubts": ["Its saddle wasn't followed down to the reactants and the products."]}}]}}, "comparison": {"about": "These are calculated steps on ideal slabs, and no forecast of whether or where a film grows, even where the methods agree. A rule that we built on such steps called 22 of 50 published cases of selective deposition rightly (44%), where always saying “no selectivity” gets 25. What follows comes from the same states as the rates above. The precursor's uptake is how often an empty site gains it for at least a second. Where the bound molecule stays that long, every collision is assumed to count, less any that a calculated saddle before that state turns back. Otherwise it's the collisions times the chance of its likeliest reaction that leaves its central atom there. It has a range where a product can fall back or carry that atom off, or where the whole molecule, if it ignored its neighbours, would fill most sites but leaves within a second, as the further step that uses that state up takes a second or no time. Where r²SCAN+rVV10 has a by-product leave within that second, its calculated exit is the further step, and gives no range. By our own criterion the inhibitor stays where a lone molecule takes the layer's form within 100 s at 100 Pa, and then can't return to the gas within a second. A form that loses an H to a metal, or an acidic one to a bare metallic nitride's N or a metal's adsorbed O (whose hop to the metal is assumed), stays instead unless it's over 0.2 eV uphill in free energy, with that H adsorbed or gone as H₂ at 0.1 Pa, and always where we lack the H's energy. The layer is then taken to be complete, unless heat removes one of its molecules, or takes one over the top of a scission on a metal (other than a β hydrogen's), within a second, which may only thin it, and the precursor then has no rate. Nor has it where a form that wouldn't last crosses such a top, or loses one of two fragments other than H, sooner than it returns to the gas. Otherwise, where no form stays the surface is taken to be clean, though a few molecules may still break there, and where only another form does, whose layer wasn't calculated, the precursor has no rate. A layer is full by our own cut-off on what a further molecule gains, and a missing molecule's site is as it was before the inhibitor came. Further bonds, cross-links and reactions of a molecule's leftover ligands are left out, and only a few sorts of loss were searched. A form that has given off a by-product is assumed not to return, though on a hydroxylated oxide it might, by taking a neighbouring OH's proton.", "the_inhibitor's_fate": {"Ru(0001)": {"note": "These leave out its decomposition, which has no calculated rate.", "r²SCAN+rVV10": ["stays unless it decomposes", "stays unless it decomposes", "stays unless it decomposes"], "rev-vdW-DF2": ["stays unless it decomposes", "stays unless it decomposes", "stays unless it decomposes"], "optB88-vdW": ["stays unless it decomposes", "stays unless it decomposes", "stays unless it decomposes"]}, "SiOCH": {"r²SCAN+rVV10": ["doesn't stay", "doesn't stay", "doesn't stay"], "rev-vdW-DF2": ["doesn't stay", "doesn't stay", "doesn't stay"], "optB88-vdW": ["doesn't stay", "doesn't stay", "doesn't stay"], "HSE06-D3(BJ)": ["doesn't stay", "doesn't stay", "doesn't stay"], "ωB97M-V": ["doesn't stay", "doesn't stay", "doesn't stay"]}}, "log10_of_the_precursor's_uptake_on_Ru(0001)_over_that_on_SiOCH": {"without the inhibitor": {"r²SCAN+rVV10": [13.2, 11.5, 10.2], "rev-vdW-DF2": [13.8, 11.9, 10.6], "optB88-vdW": [12.0, 10.5, 9.5], "spread": [1.8, 1.4, 1.1]}}, "at_250_C": {"the inhibitor": "By r²SCAN+rVV10, on Ru(0001) the inhibitor stays unless it decomposes, and on SiOCH it doesn't stay. On Ru(0001) no rate is given for the layer's loss by heat. The film's own surface is like Ru(0001), so in this model further doses of the inhibitor would fare on the film as they do there.", "without the inhibitor": "By r²SCAN+rVV10, on Ru(0001) the precursor binds by 4.8 eV and stays, and is assumed to be taken up at every collision, which is an upper limit, as any barrier on its way in is left out. On SiOCH the precursor is taken up by reacting (C–H* + RuO₄ → C–(RuO₄·H)*), at about 10^-7 s⁻¹. On SiOCH a reaction whose path wasn't found could be faster. Its calculated uptake is at least tenfold faster on Ru(0001) by all 3 methods."}}, "run_times": {"about": "Measured hours of all the calculations that this pair draws on, most of which other records share. A card is a GPU.", "programs": ["dft", "dft", "PET-MAD-S 1.6.0", "simple-dftd3 1.7"], "r²SCAN+rVV10": {"core_hours": 1611.22}, "rev-vdW-DF2": {"core_hours": 147.28}, "optB88-vdW": {"core_hours": 161.02}, "HSE06-D3(BJ)": {"core_hours": 0.04, "card_hours": 0.06}, "ωB97M-V": {"core_hours": 0.08, "card_hours": 0.13}, "searches, and other runs": {"core_hours": 305.69, "card_hours": 0.12}}}